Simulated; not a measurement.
{"formula": "Fe14NiRh", "space_group": "Cmmm", "property": "magnetocrystalline anisotropy and orbital moments", "method": {"name": "r²SCAN with spin–orbit coupling, in the projected form, by second variation, summed by tetrahedra, without the spins' canting", "program": "dft", "known_error": "On 20 ferromagnetic metals in our tests, given their measured structures and orders, it had the measured easy direction for 16 and the anisotropy constant within a factor of two for 10, but another order can reverse its sign. r²SCAN has no unique form for spins that can tilt. On 60 random magnets with small cells, in the DFT code but with smearing, older PAW data and coarser k-meshes, the spin–orbit part in its multicollinear form, which we trust less, differed from the projected form's by a median of 21%, and had the other sign for 6."}, "notes": ["The anisotropy field is 2K/M, the magnetic hardness is √(K/μ₀M²), and the bound on the energy product is for a coercivity as large as that field.", "The anisotropy is for 0 K, and includes the dipolar energy. We haven't tested the orbital moments against measurements.", "An element's sites are numbered as they come in the structure.", "The remaining notes are on the crystal's structure and ground state.", "r²SCAN puts the magnetic metals Cr, Fe and Co too low in energy beside many of their compounds, so one that has been made can seem unstable, most of all where that element is among its competing phases.", "r²SCAN can give a metal moments that are too large, or that the real one lacks, and can choose the wrong order."], "caution": "The crystal's structure or ground state is in some doubt; see the notes after the results.", "values": {"anisotropy_constant_MJ_per_m3": 0.058, "anisotropy_energy_meV_per_magnetic_atom": 0.0046, "easy_axis": "a", "hard_axis": "c", "direction_is_clear_of_the_k_point_error": true, "anisotropy_field_T": 0.061, "magnetic_hardness_parameter": 0.11, "bound_on_the_energy_product_kJ_per_m3": 114, "spin_magnetisation_T": 2.42, "orbital_moments_μB": {"spins along a": {"Fe1": 0.049, "Fe2": 0.049, "Fe3": 0.05, "Fe4": 0.053, "Fe5": 0.048, "Fe6": 0.05, "Ni": 0.067, "Rh": 0.051}, "spins along b": {"Fe1": 0.05, "Fe2": 0.05, "Fe3": 0.048, "Fe4": 0.055, "Fe5": 0.048, "Fe6": 0.048, "Ni": 0.063, "Rh": 0.051}}}, "structure": {"cell": {"a": 5.733, "b": 8.178, "c": 8.127}, "sites": [["Fe", "2a", 0, 0, 0], ["Fe", "2b", 0.5, 0, 0], ["Fe", "4e", 0.25, 0.25, 0], ["Fe", "4f", 0.25, 0.25, 0.5], ["Fe", "8n", 0, 0.2504, 0.2485], ["Fe", "8o", 0.2522, 0, 0.2459], ["Ni", "2c", 0.5, 0, 0.5], ["Rh", "2d", 0, 0, 0.5]], "relaxed_in": "r²SCAN", "starting_structure": "a calculated one from the Alexandria database"}, "ground_state": {"method": "r²SCAN", "program": "dft", "energy_above_hull_meV_per_atom": 10, "magnetic_order": "ferromagnetic"}, "notes_on_the_results": {"notes": ["Spin–orbit coupling is added to the collinear state by second variation. In r²SCAN the spin moments within atomic spheres are Fe1 2.75, Fe2 2.74, Fe3 2.81, Fe4 3.02, Fe5 2.74, Fe6 2.91, Ni 1.07, Rh 0.92 μB. The magnetic atoms are taken to be those of Fe1, Fe2, Fe3, Fe4, Fe5, Fe6 and Ni.", "The easiest direction is a. Spins along b cost 0.0046 meV per magnetic atom more, and along c, the hardest, 0.0265. The barrier between the first two is K = 0.058 MJ/m³, to within about 0.023 from the k-points and how they are summed.", "In meV per magnetic atom, the energy along b less that along a is made of +0.0046 from spin–orbit coupling in second variation with smearing, −0.0025 from removing the smearing and +0.0025 from the dipolar fields between the atoms (without a sample's shape). Half the change in each element's spin–orbit energy is Fe −0.0007, Ni +0.0036, Rh +0.0015. That splits what two elements cause together equally between them, and would add up to the first part if second order were exact. The shares leave out what removing the smearing adds, so they are at best a rough guide to which element causes the anisotropy.", "Orbital moments are means over a site's atoms, projected on orthogonalised (Löwdin) atomic orbitals, in second variation, and positive where parallel to the atom's spin.", "The dipolar part is summed over the spin density of the run without spin–orbit coupling. It leaves out each atom's field on itself, taking an atom to be all the points that lie nearest to it. With touching spheres as the atoms, it would be +0.0024 meV per magnetic atom, in place of +0.0025.", "In its projected form, r²SCAN sees the spin density only along the direction that is being tested, so a tilt of the spins away from that direction has no exchange field. Symmetry lets the spins cant when they lie along some of these directions. The projected form leaves out the energy of that canting, which can exceed the whole anisotropy, and reverse its sign.", "The finest k-mesh has 2,048 points. The directions' energies are summed on it by tetrahedra, which have no smearing but converge more slowly with the k-mesh. The density, the spin and orbital moments and the elements' shares have a Gaussian smearing of 0.1 eV. The PAW data and the cutoff, of 561 eV, are the defaults of the DFT code.", "The remaining notes are on the crystal's structure and ground state.", "The ground state leaves out spin–orbit coupling, which is strong on Rh, and can change or remove the moments, and with them the order and any gap."]}, "run_times": {"this_property": ["r²SCAN single point (16 atoms, 256 k-points, spin-polarised): 34 s on 8 vCPUs (Intel Xeon).", "NumPy and SciPy, dipolar sum over the spin density: 6 s on 8 vCPUs (Intel Xeon).", "r²SCAN single point with force-theorem magnetic anisotropy, continued from the converged state (16 atoms, 256 k-points, 2,048-point k-mesh for the non-self-consistent bands, spin-polarised): 9.8 min on 8 vCPUs (Intel Xeon).", "Together these used 84 vCPU-minutes."]}}